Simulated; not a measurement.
{"material": "amorphous SiO₂/largely crystalline HfO₂ with an oxide layer of 50% Ga and 50% Mo", "family": "dipole layers between amorphous silica and largely crystalline hafnia", "design": {"dopant": "Ga", "codopant": "Mo", "share": 50}, "added_cations_1e14_per_cm2": {"Ga": 3.63, "Mo": 3.63}, "method": "Learned potentials made this structure. NEP89 quenched the two films, and PET-MAD relaxed them, and then, with every mass set to 25 u, melted the middle of the stack at 5000 K, held it at 3200 K for 4.5 ps, cooled it to 1400 K in 9 ps and then to 100 K, and relaxed it. r²SCAN at 500 eV (PAW, Γ point, dipole correction) then relaxed it for up to 12 steps, towards 0.12 eV/Å. Atoms tagged 0 stayed where the potentials put them, and those tagged 2 moved as one body. The undoped stacks' and crystalline oxides' values were calculated beforehand in the DFT code, with the same PAW files. A threshold shift is the vacuum step of a blank, which is the same stack with a layer of HfO₂, less this stack's.", "check_against_measurements": "This method missed its check: for six elements, differences between mean shifts were 0.32 V off, where 0.25 was allowed and predicting no change gives 0.44. That supports a large change's direction, and not its size. The other quantities are unchecked. No measured shift was compared for Ga. No measured shift was compared for Mo.", "limits": "There is no silicon channel, gate metal or fixed charge, and the layer was put at the interface by hand. The potentials have no explicit long-range electrostatics. PET-MAD's energies favour large dipoles more than r²SCAN's do, so it probably exaggerates differences between layers. The slab's free faces can set its gap. The melt's height is fixed by an assumed volume for each oxide, which the added thickness mostly repeats.", "note": "This is one small glass. Its step scatters from glass to glass by 0.6 to 1.2 V, depending on the layer, so only the mean of many is a prediction. A state's shares are as the DFT code divides it among the atoms, and another division would give other shares.", "zero_of_the_shifts": "The blank only adds HfO₂ to HfO₂, which should shift nothing, yet its vacuum step lies 0.26 ± 0.05 V from that of the stack with no layer, for an unknown cause. So the zero of these shifts is unsure by about that much, and those from the blank were mostly more negative than the measured ones.", "threshold_shift_of_all_cells_V": {"mean": -0.004, "standard_error": 0.075, "cells": 128, "mean_from_the_stack_with_no_layer": 0.261}, "r2SCAN": {"vacuum_step_hafnia_less_silica_eV": -1.019, "slab_gap_eV": 1.82, "highest_filled_state_shares": {"O": 0.95, "Si": 0.0, "Hf": 0.04, "Ga": 0.01, "Mo": 0.0}, "lowest_empty_state_shares": {"O": 0.4, "Si": 0.01, "Hf": 0.02, "Ga": 0.01, "Mo": 0.57}, "threshold_shift_V": -0.569, "largest_force_left_eV_per_angstrom": 0.119, "dopants": {"Ga": {"effective_coordination_number": 4.18, "oxygen_bond_angstrom": 1.873, "share_of_its_oxygens_on_Si": 0.12, "share_of_its_oxygens_on_Hf": 0.47}, "Mo": {"effective_coordination_number": 3.88, "oxygen_bond_angstrom": 1.773, "share_of_its_oxygens_on_Si": 0.12, "share_of_its_oxygens_on_Hf": 0.38}}, "Si_O_Si_bridges": 46, "oxygens_on_one_Si": 4, "O_O_bonds": 0}, "structure_from_the_learned_potentials": {"cell_angstrom": [10.5, 10.5, 30.0], "elements": "O Si O O Si O O O O O O O Si Si O O Si Si O O Si O O O O O O Si Si O Si Si O Si Si Si O Si O O O Si Si O O O O O Si Si O O Si Si O O O O O O Si O O O O Si O O O O Si O O O O Hf O O Hf O O O O O O O Hf O O O O O O Hf O O O O Hf O O O Hf Hf O O Hf Hf O O O O O O O O Hf O Hf O Hf Hf O Hf O Hf O Hf O Hf Hf O Hf O O Hf O Hf Hf O O Hf O Hf O O O O O Ga Mo O O O Mo O O O Mo O Ga Mo Ga O O O Ga O O O", "tags": "11101010001001110000010010011111101100010101111100010010000101001011001012222211221111222121212211221211112221111112122212222121211121212221121111111111111111111111111111", "positions_angstrom": [[2.043, 5.693, 10.199], [1.777, 6.894, 11.279], [10.288, 1.643, 10.912], [10.174, 3.996, 5.383], [6.238, 1.637, 11.901], [6.128, 1.006, 5.861], [5.753, 1.698, 10.348], [4.032, 7.667, 8.484], [0.287, 7.834, 7.699], [8.171, 8.088, 8.048], [5.473, 0.364, 12.534], [9.475, 1.37, 5.774], [5.433, 10.312, 6.755], [2.942, 4.377, 9.731], [9.774, 8.309, 9.962], [9.318, 9.868, 11.808], [9.619, 8.668, 8.448], [2.504, 10.096, 7.017], [2.319, 4.42, 5.761], [2.261, 8.677, 6.214], [0.765, 8.012, 6.154], [6.806, 7.051, 10.052], [1.303, 0.606, 6.644], [10.314, 9.224, 5.544], [6.21, 3.996, 16.9], [5.412, 8.695, 6.438], [7.575, 3.194, 5.685], [3.434, 5.94, 13.825], [4.797, 9.488, 11.993], [4.317, 4.409, 10.634], [6.78, 7.084, 11.658], [8.912, 0.807, 11.091], [10.083, 4.134, 10.004], [4.936, 7.294, 7.18], [5.112, 4.43, 12.06], [0.418, 3.152, 10.994], [6.409, 2.52, 7.987], [6.594, 1.3, 9.048], [6.242, 6.45, 7.627], [1.953, 3.176, 10.327], [8.523, 5.543, 8.607], [9.553, 8.265, 11.539], [10.264, 0.127, 6.428], [8.067, 0.843, 9.676], [0.206, 3.659, 12.531], [3.439, 9.231, 12.777], [2.318, 8.172, 10.498], [5.861, 8.281, 12.223], [9.132, 2.937, 6.091], [0.816, 5.0, 6.015], [6.099, 10.469, 8.238], [0.361, 7.381, 11.953], [6.217, 2.586, 6.362], [9.75, 4.507, 8.48], [2.584, 6.574, 12.643], [9.269, 3.171, 7.695], [0.504, 5.069, 7.613], [4.152, 6.164, 6.304], [0.719, 6.55, 5.451], [4.502, 9.526, 10.395], [3.755, 4.588, 6.534], [4.068, 4.586, 13.301], [2.544, 9.824, 8.609], [3.454, 4.271, 8.098], [8.31, 7.402, 12.117], [7.463, 6.754, 8.62], [5.831, 3.064, 12.478], [7.846, 1.494, 12.114], [3.888, 0.28, 6.614], [4.923, 3.544, 6.036], [3.391, 8.78, 9.485], [9.679, 10.195, 7.891], [0.95, 2.36, 18.726], [2.807, 2.458, 22.597], [0.082, 2.45, 22.792], [4.211, 7.699, 23.087], [2.84, 0.701, 24.548], [8.091, 0.702, 24.548], [7.863, 2.518, 16.763], [0.521, 7.417, 17.258], [0.075, 5.946, 22.796], [8.085, 4.201, 24.563], [1.466, 0.829, 20.696], [0.923, 4.901, 17.239], [6.428, 9.304, 18.774], [3.878, 4.108, 21.028], [9.458, 4.197, 23.088], [2.835, 4.198, 24.558], [0.401, 0.695, 24.607], [4.256, 6.242, 19.092], [2.799, 5.944, 22.6], [1.055, 9.488, 19.138], [8.049, 5.944, 22.602], [7.798, 5.978, 20.453], [8.058, 2.46, 22.602], [0.082, 9.445, 22.788], [3.025, 1.76, 16.105], [3.949, 7.84, 21.03], [1.549, 2.449, 24.18], [8.088, 7.697, 24.553], [9.172, 7.88, 20.926], [5.647, 7.704, 24.617], [2.986, 5.876, 20.474], [10.309, 4.062, 19.016], [8.832, 2.444, 18.775], [8.838, 8.616, 16.179], [4.211, 4.201, 23.087], [6.8, 2.452, 24.184], [5.328, 9.449, 22.795], [6.832, 4.249, 20.332], [3.932, 9.438, 18.963], [3.542, 9.237, 15.602], [1.562, 4.437, 19.979], [6.652, 0.842, 20.396], [10.201, 5.485, 14.878], [0.397, 7.698, 24.612], [5.079, 0.637, 19.066], [5.651, 0.701, 24.61], [9.463, 7.695, 23.084], [5.644, 4.201, 24.616], [7.711, 9.464, 20.476], [4.217, 0.702, 23.083], [2.836, 7.697, 24.555], [6.795, 5.95, 24.187], [5.332, 2.453, 22.794], [7.783, 2.556, 20.555], [5.325, 5.952, 22.801], [2.623, 9.482, 20.504], [2.806, 9.448, 22.599], [2.644, 2.554, 20.319], [10.439, 7.788, 19.324], [1.516, 7.388, 20.374], [1.548, 9.445, 24.18], [9.515, 5.97, 19.239], [8.058, 9.448, 22.6], [0.006, 0.692, 19.302], [0.394, 4.196, 24.614], [9.468, 0.697, 23.082], [6.798, 9.449, 24.182], [8.781, 4.489, 17.184], [6.64, 7.656, 20.643], [1.544, 5.945, 24.184], [4.972, 7.549, 17.162], [7.662, 9.876, 17.134], [3.858, 2.15, 18.855], [3.988, 0.624, 20.945], [0.796, 0.063, 16.849], [9.369, 3.988, 20.884], [2.532, 5.701, 15.173], [0.062, 8.974, 16.17], [1.455, 1.348, 15.688], [0.55, 2.843, 15.328], [6.44, 1.174, 17.504], [4.577, 6.982, 14.301], [7.214, 5.444, 16.972], [6.329, 9.385, 15.567], [8.825, 0.839, 16.519], [9.009, 9.543, 18.844], [5.001, 8.225, 15.62], [7.043, 6.386, 18.464], [9.802, 3.612, 14.115], [0.922, 6.07, 15.971], [5.119, 7.84, 19.382], [1.478, 0.356, 14.188], [6.95, 6.463, 15.606], [9.198, 0.702, 20.903], [2.327, 9.198, 14.136], [6.193, 5.645, 12.122], [1.077, 8.087, 14.878], [8.27, 3.134, 14.883]]}, "structure_after_r2SCAN": {"cell_angstrom": [10.5, 10.5, 30.0], "elements": "O Si O O Si O O O O O O O Si Si O O Si Si O O Si O O O O O O Si Si O Si Si O Si Si Si O Si O O O Si Si O O O O O Si Si O O Si Si O O O O O O Si O O O O Si O O O O Si O O O O Hf O O Hf O O O O O O O Hf O O O O O O Hf O O O O Hf O O O Hf Hf O O Hf Hf O O O O O O O O Hf O Hf O Hf Hf O Hf O Hf O Hf O Hf Hf O Hf O O Hf O Hf Hf O O Hf O Hf O O O O O Ga Mo O O O Mo O O O Mo O Ga Mo Ga O O O Ga O O O", "tags": "11101010001001110000010010011111101100010101111100010010000101001011001012222211221111222121212211221211112221111112122212222121211121212221121111111111111111111111111111", "positions_angstrom": [[2.089, 5.696, 10.266], [1.857, 6.926, 11.329], [10.303, 1.707, 10.951], [10.174, 3.996, 5.383], [6.259, 1.671, 11.897], [6.128, 1.006, 5.861], [5.765, 1.725, 10.347], [4.032, 7.667, 8.484], [0.287, 7.834, 7.699], [8.171, 8.088, 8.048], [5.496, 0.39, 12.511], [9.475, 1.37, 5.774], [5.433, 10.312, 6.755], [2.981, 4.396, 9.744], [9.799, 8.307, 9.961], [9.364, 9.902, 11.784], [9.619, 8.668, 8.448], [2.504, 10.096, 7.017], [2.319, 4.42, 5.761], [2.261, 8.677, 6.214], [0.765, 8.012, 6.154], [6.832, 7.07, 10.05], [1.303, 0.606, 6.644], [10.314, 9.224, 5.544], [6.48, 4.388, 16.927], [5.412, 8.695, 6.438], [7.575, 3.194, 5.685], [3.659, 6.147, 13.853], [4.867, 9.517, 11.912], [4.348, 4.432, 10.668], [6.852, 7.112, 11.651], [8.936, 0.847, 11.092], [10.108, 4.152, 9.998], [4.936, 7.294, 7.18], [5.159, 4.479, 12.087], [0.482, 3.198, 10.978], [6.409, 2.52, 7.987], [6.594, 1.3, 9.048], [6.242, 6.45, 7.627], [1.994, 3.176, 10.277], [8.523, 5.543, 8.607], [9.62, 8.294, 11.544], [10.264, 0.127, 6.428], [8.077, 0.865, 9.678], [0.385, 3.787, 12.488], [3.478, 9.236, 12.616], [2.354, 8.178, 10.485], [5.962, 8.348, 12.174], [9.132, 2.937, 6.091], [0.816, 5.0, 6.015], [6.099, 10.469, 8.238], [0.43, 7.42, 11.976], [6.217, 2.586, 6.362], [9.75, 4.507, 8.48], [2.709, 6.656, 12.677], [9.269, 3.171, 7.695], [0.504, 5.069, 7.613], [4.152, 6.164, 6.304], [0.719, 6.55, 5.451], [4.574, 9.536, 10.318], [3.755, 4.588, 6.534], [4.191, 4.723, 13.372], [2.544, 9.824, 8.609], [3.454, 4.271, 8.098], [8.379, 7.416, 12.117], [7.463, 6.754, 8.62], [5.842, 3.089, 12.495], [7.862, 1.52, 12.115], [3.888, 0.28, 6.614], [4.923, 3.544, 6.036], [3.413, 8.791, 9.475], [9.679, 10.195, 7.891], [1.236, 2.809, 18.815], [3.094, 2.923, 22.612], [0.368, 2.915, 22.806], [4.498, 8.165, 23.102], [3.126, 1.166, 24.563], [8.378, 1.167, 24.563], [8.166, 2.891, 16.803], [0.892, 7.78, 17.3], [0.362, 6.412, 22.811], [8.372, 4.666, 24.577], [1.753, 1.258, 20.738], [1.149, 5.25, 17.261], [6.703, 9.722, 18.792], [4.16, 4.57, 21.032], [9.745, 4.662, 23.102], [3.122, 4.664, 24.572], [0.687, 1.16, 24.621], [4.494, 6.716, 19.073], [3.085, 6.409, 22.615], [1.327, 9.955, 19.127], [8.335, 6.41, 22.616], [8.1, 6.416, 20.473], [8.345, 2.926, 22.616], [0.368, 9.91, 22.803], [3.439, 2.094, 16.066], [4.245, 8.301, 21.038], [1.836, 2.914, 24.194], [8.375, 8.163, 24.567], [9.466, 8.324, 20.94], [5.933, 8.169, 24.632], [3.265, 6.334, 20.491], [10.611, 4.523, 19.066], [9.107, 2.93, 18.791], [9.184, 8.948, 16.327], [4.498, 4.666, 23.101], [7.087, 2.918, 24.199], [5.614, 9.914, 22.81], [7.109, 4.7, 20.378], [4.195, 9.897, 18.96], [4.018, 9.504, 15.359], [1.842, 4.91, 20.007], [6.949, 1.296, 20.367], [10.527, 5.796, 14.833], [0.683, 8.163, 24.627], [5.352, 1.078, 19.054], [5.938, 1.166, 24.624], [9.75, 8.161, 23.099], [5.931, 4.666, 24.63], [7.986, 9.901, 20.509], [4.504, 1.168, 23.098], [3.123, 8.163, 24.569], [7.082, 6.415, 24.202], [5.619, 2.918, 22.809], [8.062, 3.011, 20.583], [5.611, 6.418, 22.816], [2.897, 9.931, 20.509], [3.092, 9.913, 22.614], [2.948, 2.996, 20.336], [10.73, 8.24, 19.326], [1.799, 7.866, 20.39], [1.834, 9.91, 24.194], [9.792, 6.424, 19.223], [8.344, 9.913, 22.614], [0.281, 1.149, 19.365], [0.68, 4.662, 24.628], [9.755, 1.162, 23.096], [7.085, 9.915, 24.196], [9.022, 4.956, 17.124], [6.933, 8.084, 20.641], [1.831, 6.41, 24.198], [5.277, 8.0, 17.157], [7.963, 10.255, 17.16], [4.144, 2.601, 18.857], [4.28, 1.084, 20.942], [1.202, 0.416, 16.715], [9.639, 4.473, 20.913], [2.804, 5.992, 15.254], [0.404, 9.312, 16.214], [1.891, 1.674, 15.571], [0.936, 3.154, 15.268], [6.728, 1.564, 17.476], [4.825, 7.164, 14.28], [7.45, 5.847, 16.959], [6.742, 9.674, 15.535], [9.171, 1.224, 16.637], [9.278, 9.998, 18.903], [5.458, 8.45, 15.547], [7.298, 6.745, 18.466], [10.121, 3.905, 14.13], [1.195, 6.408, 15.984], [5.391, 8.29, 19.382], [1.956, 0.696, 14.07], [7.119, 6.895, 15.578], [9.478, 1.179, 20.94], [2.633, 9.455, 14.122], [6.269, 5.673, 12.111], [1.356, 8.403, 14.9], [8.595, 3.441, 14.917]]}, "run_times": ["melt and quench of 2 cells with the learned potential PET-MAD, 64 runs (170 atoms): 2,516 to 6,238 s each on 4 vCPUs (AMD EPYC, Intel Xeon).", "r²SCAN relaxation, 128 runs (170 atoms): 104 to 777 s each on 16 vCPUs (AMD EPYC, Intel Xeon).", "HSE06 single point, 4 runs (170 atoms): 717 to 987 s each on 16 vCPUs (AMD EPYC, Intel Xeon)."]}